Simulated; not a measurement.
{"step": "cyclo[CCCCHCHCH]* → CCHCHCHCC*", "face": "Ir(211)", "about": "Part of a network of reactions for the thermal atomic layer deposition of Ir on itself. The slab was cut from the crystal at rev-vdW-DF2's lattice (a = 3.859 Å), and is 8.5 Å thick, with its lowest 50% of atoms held. It has (111) terraces three atoms wide, between (100) steps. In rev-vdW-DF2's tests of this slab with Cl, CO and an adatom, a finer k-mesh than the energies' moved an energy of adsorption by up to 0.008 eV (0.4%), a wider cell (where the site was the same) by 0.009 eV (0.5%), and more held layers by 0.02 eV (1.2%), where the percentages are of those energies' mean size.", "method": "Plane-wave PAW DFT in our DFT code. rev-vdW-DF2 made the structures and vibrations, from starts that learned potentials proposed, and r²SCAN+rVV10, optB88-vdW and RPBE are single points on those structures. optB88-vdW is close kin to rev-vdW-DF2, so their agreement shows little, and RPBE has no dispersion, so it binds large fragments too weakly. A star marks what is adsorbed. Each fragment is alone in its cell on a clean face, where a film that grows is crowded and rough. Energies are electronic, with no zero-point energy unless they say so. The slab is Ir72, with its lowest 36 atoms held, in a cell of 1.09 nm² by 25 Å, with a dipole correction. Its k-mesh is 2×2 shifted for structures and 3×3 shifted for energies, which are extrapolated from a Gaussian smearing of 0.2 eV. Each energy had a search for lower electronic states. rev-vdW-DF2's also tested for a magnet, and the other methods have spin only where it found one. Wavenumbers are with the slab held still, so by the reduced mass the stretch of a bond to one of its atoms is too low, by up to about half where that atom is much the lighter. Reactants and products are each at their lowest found, and apart, from runs that aren't among those timed here. Atoms count as bonded within 1.22 times the sum of their covalent radii plus 0.1 Å, and hollows of different stacking aren't told apart.", "search": "The learned potential PET-MAD began 18 scans and 40 guesses with the bonds half made, and refined the lowest, which it also tried at 24 other places. Another learned potential climbed from 32 copies of the lowest tops. DFT tried 2 of the lowest paths, and a lower one may exist. Moves between sites and conformers are taken to be faster than the step. One calculator jumped between all these structures, which is the likely cause of any warning on its trajectory's energy.", "known_errors": ["Against 15 barriers of small molecules on Ru, Rh, Ir and NiAl, derived from measurements (three are those of functionals that match molecular beams, one of them RPBE), the mean absolute error was 0.41 eV (46% of the mean size) in rev-vdW-DF2, 0.50 (55%) in r²SCAN+rVV10, 0.35 (39%) in optB88-vdW and 0.16 (18%) in RPBE. On average rev-vdW-DF2 put the 7 from the gas 0.56 eV (77%) too low, the 5 splittings on the surface 0.29 eV (31%) too low and the 3 recombinations 0.28 eV (22%) too high. In rev-vdW-DF2, 29 differences between them of over 0.2 eV (0.87 on average) were 58% off, and 86% had the right sign. So rev-vdW-DF2 missed our pass mark (0.2 eV and 25%, with differences under 50% off and 85% right in sign). RPBE met it. Trends between faces are barely tested. No measured case had a halogen, a precursor or a large ligand, or was on Mo or a silicide.", "A random 162 steps were searched again on PET-MAD alone, about three times as hard and from another seed. In rev-vdW-DF2 its top was over 0.1 eV lower (about 14% of a typical barrier) in 24, and that much higher in 11. Only 10 of the lower ones were converged saddles that lead to the products, and those were at most 0.5 eV lower.", "As a test of the program alone, VASP made r²SCAN+rVV10 single points on the same structures for 1099 steps of smaller fragments without spin. Its barriers differed from our DFT code's by a mean 0.004 eV (0.6% of their mean size), and by at most 0.03."], "outcome": "The top is a saddle that was converged on DFT's forces, with a negative curvature along its mode. DFT relaxations from its two sides gave the structures before and after it. Those could stop at 0.05 eV/Å, so either may be a shelf and no true minimum.", "top_above_the_reactants_eV": {"rev-vdW-DF2": 0.94, "r²SCAN+rVV10": 0.92, "optB88-vdW": 1.08, "RPBE": 1.16, "range": "0.24 eV, 23% of their mean size (0.16 eV without RPBE)"}, "reaction_energy_eV": {"rev-vdW-DF2": -0.3, "r²SCAN+rVV10": -0.47, "optB88-vdW": -0.08, "RPBE": 0.04, "range": "0.51 eV, 229% of their mean size (0.39 eV without RPBE)", "signs": "differ, but only by RPBE's"}, "rates": {"about": "By transition-state theory, at kT/h over the highest in free energy of the top and the two sides, with no tunnelling, diffusion or count of equivalent paths. Where two fragments meet, a constant is per site, and is to be multiplied by both coverages. The adsorbate's atoms vibrate harmonically on a rigid slab, with imaginary modes and those under 50 cm⁻¹ raised to that, which understates the entropy of what is loosely bound.", "°C": [200, 300, 400], "forward": {"rev-vdW-DF2_zero_point_change_to_the_top_eV": -0.08, "rev-vdW-DF2_prefactor_over_the_top_at_300_°C_per_s": "3.1e+12", "log10_rate_constant_per_s": {"rev-vdW-DF2": [3.2, 4.9, 6.1], "r²SCAN+rVV10": [3.5, 5.1, 6.3], "optB88-vdW": [1.9, 3.8, 5.1], "RPBE": [0.9, 3.0, 4.5], "range": [2.6, 2.1, 1.8], "range_without_RPBE": [1.6, 1.3, 1.2]}}, "backward": {"rev-vdW-DF2_zero_point_change_to_the_top_eV": -0.02, "rev-vdW-DF2_prefactor_over_the_top_at_300_°C_per_s": "1.7e+13", "log10_rate_constant_per_s": {"rev-vdW-DF2": [0.2, 2.5, 4.1], "r²SCAN+rVV10": [-1.3, 1.3, 3.1], "optB88-vdW": [1.1, 3.3, 4.8], "RPBE": [1.5, 3.6, 5.0], "range": [2.8, 2.3, 1.9], "range_without_RPBE": [2.4, 2.0, 1.7]}}}, "in_rev-vdW-DF2": {"apart": {"cyclo[CCCCHCHCH]*": "C to 2 Ir (×2); C to 1 Ir", "CCHCHCHCC*": "C to 3 Ir (×2); C to 2 Ir; C to 1 Ir (×3)"}, "along_the_path": {"before": {"eV_against_the_top_on_the_structures_mesh": -0.82, "parting_C1–C9_Å": 1.42, "bonded": "C to 2 Ir (×2); C to 1 Ir (×2)"}, "top": {"eV_against_the_top_on_the_structures_mesh": 0.0, "parting_C1–C9_Å": 1.81, "bonded": "C to 3 Ir (×2); C to 2 Ir; C to 1 Ir"}, "after": {"eV_against_the_top_on_the_structures_mesh": -0.24, "parting_C1–C9_Å": 2.29, "bonded": "C to 3 Ir (×2); C to 2 Ir; C to 1 Ir"}}, "at_the_top": {"bonds_to_the_slab_Å": {"C1–Ir(s)": [2.04, 2.08, 2.18], "C2–Ir(s)": [2.03, 2.22], "C3–Ir(s)": [2.25], "C9–Ir(s)": [2.06, 2.09, 2.15]}, "own_bonds_Å": {"C1–C2": 1.45, "C2–C3": 1.44, "C3–H4": 1.09, "C3–C5": 1.44, "C5–H6": 1.09, "C5–C7": 1.36, "C7–H8": 1.09, "C1–C9": 1.81, "C7–C9": 1.45}, "bader_charge_e": -0.72, "bader_charges_e": {"C1": -0.32, "C2": -0.2, "C3": -0.07, "H4": 0.06, "C5": 0.01, "H6": 0.05, "C7": 0.02, "H8": 0.06, "C9": -0.32}, "work_function_eV": {"clean": 5.53, "with_it": 4.88}, "d_band_centre_of_the_bonded_atoms_when_clean_eV": -2.13, "largest_move_of_a_slab_atom_Å": 0.27, "wavenumbers_cm-1": "272i 139 203 266 308 313 364 414 517 524 572 650 704 820 901 916 934 1007 1093 1180 1232 1333 1382 1510 3060 3066 3087", "structure_Å": "C1 0.00 0.00 0.14; C2 -0.68 -0.98 0.97; C3 -1.60 -0.63 2.01; H4 -1.93 -1.41 2.70; C5 -1.64 0.73 2.49; H6 -2.12 0.93 3.45; C7 -1.06 1.77 1.82; H8 -1.04 2.77 2.28; C9 -0.53 1.70 0.48; Ir(s) -1.28 0.78 -1.31; Ir(s) 0.97 -0.99 -1.36; Ir(s) 1.33 1.62 -0.46; Ir(s) -0.49 -2.78 0.05; Ir(s) -2.73 -1.05 0.11; Ir(s) -0.86 3.39 -0.65"}}, "run_times": ["a search for a fragment's poses with the learned potential PET-MAD (81 atoms): 1,037 s on 16 vCPUs (Intel Xeon).", "a search for a step's saddles with the learned potential PET-MAD (81 atoms): 966 s on 16 vCPUs (AMD EPYC).", "rev-vdW-DF2 search for a saddle and its ends in our DFT code, with the learned potential PET-MAD choosing the steps (81 atoms): 1,805 s on 16 vCPUs (Intel Xeon).", "rev-vdW-DF2 relaxation of a slab in our DFT code (72 atoms): 37 s on 16 vCPUs (AMD EPYC).", "rev-vdW-DF2 single point on a slab in our DFT code, with a search for lower electronic states, 3 runs (72 to 81 atoms): 23 to 917 s each on 16 vCPUs (AMD EPYC, Intel Xeon).", "r²SCAN+rVV10 single point on a slab in our DFT code, with a search for lower electronic states, 2 runs (72 to 81 atoms): 120 to 164 s each on 16 vCPUs (AMD EPYC).", "optB88-vdW single point on a slab in our DFT code, with a search for lower electronic states, 2 runs (72 to 81 atoms): 48 to 92 s each on 16 vCPUs (AMD EPYC).", "RPBE single point on a slab in our DFT code, with a search for lower electronic states, 2 runs (72 to 81 atoms): 37 to 79 s each on 16 vCPUs (AMD EPYC, Intel Xeon).", "searches for saddles and their ends with a learned potential, and not DFT (81 atoms): 38 s on one shared H100.", "rev-vdW-DF2 force constants of an adsorbate by finite differences in our DFT code, 2 runs (81 atoms): 712 to 804 s each on 16 vCPUs (Intel Xeon)."]}